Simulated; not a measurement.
{"series": "Rh on Hf's site in different crystals", "what_changes": "the host, in order of its band gap", "about": "These values are gathered from the members' own records, and the series may have further members that aren't given here. A pair of members is compared in the methods that have both. The methods disagree on it if two put it in opposite orders, each by more than any stated margin, and it's otherwise too close to tell if one is within that margin. Signs are counted likewise. A percentage is null where the mean size is within the margin. Agreement between methods doesn't show that they're right.", "quantities": [{"quantity": "the donor level, at which it stops being positive, in eV below the conduction-band bottom", "methods_and_checks": ["Each member is one guest atom in a supercell at one k-point, corrected for the cell's size, and usually by a larger cell in r²SCAN, which in narrow gaps has four. With VASP its structures were searched for in PBEsol and relaxed in r²SCAN, with rVV10 where that is named. The hybrids HSE06 and DD-RSH-CAM, in our DFT code, start mainly from those and from each other's, and r²SCAN's levels are set against HSE06's band edges, so the three aren't independent. Spin–orbit coupling is left out. Where an element has several sites, members may be on different ones. A value that isn't settled is left out, and the members' own records have further doubts. On 104 measured levels r²SCAN was 14% of the gap off on average, which passed our mark. It missed on 3d metals on a site and in Ge. On 105 measured levels HSE06 was 13% of the gap off on average, which passed our mark. It missed on 3d metals on a site, on interstitials and in Ge. On 98 measured levels DD-RSH-CAM was 16% of the gap off on average, which passed our mark. It missed on 3d metals on a site, on interstitials, in Ge, on single acceptors, on interstitial hydrogen and on 3d metals. The tests of the method as it's run here weren't blind: the calculation, and our rules for which values count, were refined after results on those cases had been seen, though nothing was fitted to them. In earlier blind tests against measurement, all three passed our mark on hydrogen and missed it on single donors, and r²SCAN passed it on 3d metals and missed it on single acceptors. A level in the gap is never negative, so the tally of signs says nothing here."], "members": [{"member": "HfS2 (P-3m1)", "note": "None is counted, though there may be one, in r²SCAN+rVV10 and HSE06. It isn't settled in DD-RSH-CAM. It has no larger supercell."}, {"member": "HfZrO4 (Cmmm)", "note": "It is (+3/0) in DD-RSH-CAM.", "r²SCAN": 4.03, "HSE06": 4.37, "DD-RSH-CAM": 5.14}, {"member": "HfZrO4 (P-1)", "r²SCAN": 4.15, "HSE06": 4.52, "DD-RSH-CAM": 4.91}, {"member": "HfZrO4 (P2_1)", "note": "It has no larger supercell.", "r²SCAN": 4.33, "HSE06": 4.6, "DD-RSH-CAM": 5.04}, {"member": "HfO2 (P2_1/c)", "note": "It was also given starting structures that our other runs suggested, which other members may have lacked.", "r²SCAN": 4.51, "HSE06": 4.84, "DD-RSH-CAM": 5.28}, {"member": "HfO2 (Pca2_1)", "note": "It isn't settled in DD-RSH-CAM.", "r²SCAN": 4.81, "HSE06": 5.04}, {"member": "HfO2 (P4_2/nmc)", "note": "It is (+2/0) in HSE06 and DD-RSH-CAM.", "r²SCAN": 4.75, "HSE06": 4.61, "DD-RSH-CAM": 5.0}, {"member": "HfSiO4 (I4_1/amd)", "note": "It is (+2/0) in DD-RSH-CAM.", "r²SCAN": 6.12, "HSE06": 6.61, "DD-RSH-CAM": 7.45}], "agreement": {"margin": 0.05, "all methods": {"on_each_member's_sign": {"agree": 7, "disagree": 0}, "on_each_pair's_order": {"agree": 16, "disagree": 4, "too_close_to_tell": 1}}, "HSE06 against r²SCAN": {"on_each_member's_sign": {"agree": 7, "disagree": 0}, "on_each_pair's_order": {"agree": 19, "disagree": 1, "too_close_to_tell": 1}, "mean_difference": 0.27, "mean_absolute_difference_as_percent_of_the_mean_size": 6.6, "mean_absolute_difference_in_changes_between_members_as_percent_of_their_mean_size": 28.0}, "DD-RSH-CAM against r²SCAN": {"on_each_member's_sign": {"agree": 6, "disagree": 0}, "on_each_pair's_order": {"agree": 10, "disagree": 4, "too_close_to_tell": 1}, "mean_difference": 0.822, "mean_absolute_difference_as_percent_of_the_mean_size": 17.7, "mean_absolute_difference_in_changes_between_members_as_percent_of_their_mean_size": 53.2}}}, {"quantity": "formation energy from the elements at 0 K, with the Fermi level in mid-gap, in eV", "methods_and_checks": ["The guest comes from its element at 0 K, and any atom that it replaces returns to its own, so no compound limits their chemical potentials. The Fermi level is in the middle of HSE06's gap, and each method has its own lowest charge there. The elements have r²SCAN's structures and magnetic orders in each method, but for weak moments and moves worth under 0.05 eV, and any change that r²SCAN found in a larger supercell is added in each. Unless it's noted otherwise, the r²SCAN and rev-vdW-DF2 values are VASP's, shifted by our DFT code's difference from it on single points in r²SCAN. The HSE06 value comes from the same code and supercells as its levels, with no dispersion forces. The rev-vdW-DF2 value comes from single points in VASP on r²SCAN's structures and spins, at each charge within 0.5 eV of the lowest in r²SCAN. HSE06's and rev-vdW-DF2's formation energies haven't been checked against measurements."], "members": [{"member": "HfS2 (P-3m1)", "note": "It has no larger supercell.", "r²SCAN+rVV10": 4.51, "rev-vdW-DF2": 4.14}, {"member": "HfZrO4 (Cmmm)", "note": "HSE06's value rests on elemental Hf and Rh, and a hybrid is poorly suited to a metal with partly filled d bands. The shift of VASP's values is 0.25 eV downwards.", "r²SCAN": 8.85, "HSE06": 8.4, "rev-vdW-DF2": 8.54}, {"member": "HfZrO4 (P-1)", "note": "HSE06's value rests on elemental Hf and Rh, and a hybrid is poorly suited to a metal with partly filled d bands. The shift of VASP's values is 0.23 eV downwards.", "r²SCAN": 9.53, "HSE06": 9.07, "rev-vdW-DF2": 9.26}, {"member": "HfZrO4 (P2_1)", "note": "HSE06's value rests on elemental Hf and Rh, and a hybrid is poorly suited to a metal with partly filled d bands. The shift of VASP's values is 0.23 eV downwards. It has no larger supercell.", "r²SCAN": 9.34, "HSE06": 8.9, "rev-vdW-DF2": 9.07}, {"member": "HfO2 (P2_1/c)", "note": "HSE06's value rests on elemental Hf and Rh, and a hybrid is poorly suited to a metal with partly filled d bands. The shift of VASP's values is 0.22 eV downwards. It was also given starting structures that our other runs suggested, which other members may have lacked.", "r²SCAN": 9.39, "HSE06": 8.94, "rev-vdW-DF2": 9.16}, {"member": "HfO2 (Pca2_1)", "note": "HSE06's value rests on elemental Hf and Rh, and a hybrid is poorly suited to a metal with partly filled d bands.", "r²SCAN": 9.2, "HSE06": 8.77, "rev-vdW-DF2": 9.0}, {"member": "HfO2 (P4_2/nmc)", "note": "HSE06's value rests on elemental Hf and Rh, and a hybrid is poorly suited to a metal with partly filled d bands.", "r²SCAN": 9.8, "HSE06": 9.31, "rev-vdW-DF2": 9.74}, {"member": "HfSiO4 (I4_1/amd)", "note": "HSE06's value rests on elemental Hf and Rh, and a hybrid is poorly suited to a metal with partly filled d bands. The shift of VASP's values is 0.21 eV downwards.", "r²SCAN": 10.79, "HSE06": 10.26, "rev-vdW-DF2": 10.62}], "agreement": {"margin": 0.1, "all methods": {"on_each_member's_sign": {"agree": 8, "disagree": 0}, "on_each_pair's_order": {"agree": 18, "disagree": 0, "too_close_to_tell": 3}}, "r²SCAN against rev-vdW-DF2": {"on_each_member's_sign": {"agree": 7, "disagree": 0}, "on_each_pair's_order": {"agree": 18, "disagree": 0, "too_close_to_tell": 3}, "mean_difference": 0.216, "mean_absolute_difference_as_percent_of_the_mean_size": 2.3, "mean_absolute_difference_in_changes_between_members_as_percent_of_their_mean_size": 12.9}, "HSE06 against rev-vdW-DF2": {"on_each_member's_sign": {"agree": 7, "disagree": 0}, "on_each_pair's_order": {"agree": 18, "disagree": 0, "too_close_to_tell": 3}, "mean_difference": -0.249, "mean_absolute_difference_as_percent_of_the_mean_size": 2.7, "mean_absolute_difference_in_changes_between_members_as_percent_of_their_mean_size": 16.3}}}, {"quantity": "the acceptor level, at which it turns negative, in eV above the valence-band top", "methods_and_checks": ["Each member is one guest atom in a supercell at one k-point, corrected for the cell's size, and usually by a larger cell in r²SCAN, which in narrow gaps has four. With VASP its structures were searched for in PBEsol and relaxed in r²SCAN, with rVV10 where that is named. The hybrids HSE06 and DD-RSH-CAM, in our DFT code, start mainly from those and from each other's, and r²SCAN's levels are set against HSE06's band edges, so the three aren't independent. Spin–orbit coupling is left out. Where an element has several sites, members may be on different ones. A value that isn't settled is left out, and the members' own records have further doubts. On 104 measured levels r²SCAN was 14% of the gap off on average, which passed our mark. It missed on 3d metals on a site and in Ge. On 105 measured levels HSE06 was 13% of the gap off on average, which passed our mark. It missed on 3d metals on a site, on interstitials and in Ge. On 98 measured levels DD-RSH-CAM was 16% of the gap off on average, which passed our mark. It missed on 3d metals on a site, on interstitials, in Ge, on single acceptors, on interstitial hydrogen and on 3d metals. The tests of the method as it's run here weren't blind: the calculation, and our rules for which values count, were refined after results on those cases had been seen, though nothing was fitted to them. In earlier blind tests against measurement, all three passed our mark on hydrogen and missed it on single donors, and r²SCAN passed it on 3d metals and missed it on single acceptors. A level in the gap is never negative, so the tally of signs says nothing here."], "members": [{"member": "HfZrO4 (Cmmm)", "r²SCAN": 1.89, "HSE06": 1.71, "DD-RSH-CAM": 2.19}, {"member": "HfZrO4 (P-1)", "r²SCAN": 1.97, "HSE06": 1.78, "DD-RSH-CAM": 2.26}, {"member": "HfZrO4 (P2_1)", "note": "It has no larger supercell.", "r²SCAN": 2.07, "HSE06": 1.91, "DD-RSH-CAM": 2.36}, {"member": "HfO2 (P2_1/c)", "note": "It was also given starting structures that our other runs suggested, which other members may have lacked.", "r²SCAN": 1.95, "HSE06": 1.8, "DD-RSH-CAM": 2.28}, {"member": "HfO2 (Pca2_1)", "note": "It isn't settled in DD-RSH-CAM.", "r²SCAN": 2.05, "HSE06": 1.92}, {"member": "HfO2 (P4_2/nmc)", "r²SCAN": 2.61, "HSE06": 2.53, "DD-RSH-CAM": 2.95}, {"member": "HfSiO4 (I4_1/amd)", "r²SCAN": 2.03, "HSE06": 1.74, "DD-RSH-CAM": 2.37}], "agreement": {"margin": 0.05, "all methods": {"on_each_member's_sign": {"agree": 7, "disagree": 0}, "on_each_pair's_order": {"agree": 14, "disagree": 1, "too_close_to_tell": 6}}, "HSE06 against r²SCAN": {"on_each_member's_sign": {"agree": 7, "disagree": 0}, "on_each_pair's_order": {"agree": 14, "disagree": 1, "too_close_to_tell": 6}, "mean_difference": -0.169, "mean_absolute_difference_as_percent_of_the_mean_size": 8.1, "mean_absolute_difference_in_changes_between_members_as_percent_of_their_mean_size": 31.5}, "DD-RSH-CAM against r²SCAN": {"on_each_member's_sign": {"agree": 6, "disagree": 0}, "on_each_pair's_order": {"agree": 13, "disagree": 0, "too_close_to_tell": 2}, "mean_difference": 0.315, "mean_absolute_difference_as_percent_of_the_mean_size": 15.1, "mean_absolute_difference_in_changes_between_members_as_percent_of_their_mean_size": 10.7}}}]}